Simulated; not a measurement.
{"property": "core-level binding energies and their shifts (XPS)", "surface": "bare NiSi(010), in the setting Pnma, whose b is the shortest axis", "species": "O3 (ozone), after a reaction on the surface. It is split into O (bonded to the surface's Si) and 2 × O (bonded to the surface's Ni and Si). Within the adsorbate 2 O–O bonds opened. Within the slab 4 Ni–Si bonds opened.", "structure_from": "r²SCAN+rVV10 in our DFT code relaxed it, after a search with a learned potential. That search was for the whole adsorbate and met this product on the way, so other products may lie lower, and the barrier to it wasn't calculated. In that functional it lies at -12.46 eV from the clean slab and the free adsorbate.", "series": ["Core levels of the products of the adsorption of oxidants on bare NiSi(010), in the setting Pnma, whose b is the shortest axis, changing the oxidant", "Core levels of the products of the adsorption of O3 on bare silicides and aluminides, changing the compound"], "slab": "The slab was cut from the bulk crystal, with 5 atomic layers. The lowest 2 are held at the bulk's places. Here its cell has 40 Ni, 40 Si and 3 O in all, on 1.13 nm², which makes 0.89 of the added species per nm². This five-layer slab takes a (1×2) distortion of up to 0.5 Å, which is calculated and not a measured one, and an adsorbate can change it. The clean face is metastable, as a rearranged form of a slab of 80 atoms lies about 0.1 eV lower in r²SCAN+rVV10.", "definition": "A binding energy is the energy that takes one electron out of that atom's core shell, with the other electrons relaxed and the nuclei held, as in the main line of an X-ray photoelectron spectrum (XPS). It counts from the Fermi level. For a shift from a gas, the clean face's work function is added. A shift is this line less the other, so that a positive one is a higher binding energy. Its initial-state part is the change in the depth of the shell's Kohn–Sham level without a hole, and its final-state part is the rest, which is negative where the hole is better screened. Satellites, multiplets and vibrations are left out.", "method": "Plane-wave PAW DFT in VASP 6.6.1, in r²SCAN, RPBE and PBEsol, all on that one structure, with a cutoff of 450 eV, real-space projectors, Gaussian smearing of 0.15 eV, a shifted 3×3 mesh, and the Coulomb kernel cut off across the vacuum. The PAW files are Ni, Si_GW and O. Each energy is the difference of two self-consistent total energies, with and without the hole (ΔSCF). The hole is spherical and has no spin, and the rest of the core is frozen. The runs have no spin. The electron goes to the Fermi level. Our own classical correction, for a charge and its mirror image with the calculated dipole, takes out the repulsion of the hole's periodic images. Charges are Bader's, from critic2, and count the hole's own. They're only a rough guide to a shift, since a hole makes its atom's basin swell, and the border between two atoms of one element moves easily. So a species' gain of Bader electrons overstates what the hole draws from the slab, most of all where its atom is bonded to the surface. A bond here is a distance within about 0.4 Å of the sum of two covalent radii.", "scale": "The calculation gives only differences, so each functional is made to match one measured line of each element, which no shift depends on: O 1s at 539.9 eV in H2O gas (as given by Ozaki et al., 2016); Si 2p3/2 at 107.1 eV in SiH4 gas (our estimate from the 107.3 eV that Ozaki et al., 2016 give for Si 2p, which we take for the doublet's centre); Ni 2p3/2 at 852.8 eV from the Fermi level in NiAl (as given by Hsu et al., 1988).", "known_errors": "Our lab check was on faces of metals, clean and with atoms or small molecules. r²SCAN missed 19 measured shifts of the substrate's own top atoms by 0.07 eV on average, or 20% of their mean size (RPBE by 0.06 eV and PBEsol by 0.06 eV), and by 0.1 at most, and had the right sign in 15 of the 15 of 0.2 eV or more. It missed 34 binding energies by 0.20 eV on average, or 0.05% (RPBE by 0.26 eV and PBEsol by 0.27 eV), and by 0.7 at most. In a change of those from one species or surface to another it missed by 0.29 eV, or 23% of the changes' mean size. That met our own marks. It had no case like this one, with such a species on this sort of substrate, so these values' errors may be larger. The scale of Ni is set in a metallic crystal, and carries over to other materials less well. On such scales r²SCAN's binding energies of gases were off from measurements by -0.1 to +0.1 eV for Sn, -1.2 to -0.3 eV for Ti, -1.1 to -0.3 eV for Cr, +0.3 to +0.4 eV for Fe and +0.2 to +0.9 eV for Co (at most 0.3%), and no other element was tested. A distance between such a line and another element's has that error too, and shifts between like compounds should be surer. On the molecules by which we chose the PAW files, r²SCAN's shifts differed on average from those of all-electron PySCF, whose whole core relaxes, by 0.03 eV for O (2%; 8 molecules; 0.05 eV in the final-state part alone), 0.18 eV for Si (7%; 6 molecules; 0.11 eV in the final-state part alone) and 0.08 eV for Ni (8%; 3 molecules; 0.23 eV in the final-state part alone). In tests on Al, Cu or Ru, a line moved by 0.02 eV on average and 0.07 at most with the holes twice as far apart, at the same coverage (6 holes, in PBEsol); by 0.01 eV on average and 0.02 at most with a finer k-mesh (6 holes, in PBEsol); by 0.04 eV on average and 0.14 at most with a cutoff of 600 eV and exact projectors (6 holes, in r²SCAN). At the top of a tall species the holes' distance moved one by 0.11 eV. No thicker slab of a metal was tested. No shift of a surface species from a free molecule was checked against measurements, and such a one also has the error of the face's vacuum level. The lines are for this coverage, and include the field of the species in the other cells. In three PBEsol tests outside metals, a quarter of the coverage moved a line by 0.14 to 0.37 eV, or 14 to 27% of the species' change to the vacuum level. A line also depends on its structure: bonds 0.02 Å shorter moved one molecule's Hf 4f by 0.22 eV.", "not_calculated": "The lines of 1 further sort of atom in or beside the species.", "substrate": {"about": "Its own lines are of a hole in a supercell of 96 atoms of the bulk crystal, at the slab's calculated lattice. The scales' crystals have lattices of their own, so even a pure metal's line can differ a little from the one that sets its scale.", "binding_energy_eV": {"Ni 2p3/2": {"r²SCAN": 853.74, "RPBE": 853.68, "PBEsol": 853.66}, "Si 2p3/2": {"r²SCAN": 99.57, "RPBE": 99.68, "PBEsol": 99.77}}, "clean_face's_work_function_eV": {"r²SCAN": 4.72, "RPBE": 4.54, "PBEsol": 4.73}, "work_function_with_the_species_in_r²SCAN_eV": 5.07}, "lines": [{"line": "O 1s", "atom": "O1", "which_is": "O, bonded to Si and 2 Ni of the surface", "atoms_like_it_with_itself": 1, "bond_lengths_ang": {"surface Si": [1.63], "surface Ni": [1.94, 1.96]}, "height_over_the_clean_face's_outermost_heavy_atom_ang": 0.9, "binding_energy_eV": {"r²SCAN": 530.29, "RPBE": 530.32, "PBEsol": 530.52}, "shifts": [{"from": "free O3's O bonded to O", "eV": {"r²SCAN": -6.74, "RPBE": -6.72, "PBEsol": -6.53}, "initial-state_part_in_r²SCAN_eV": -2.6, "final-state_part_in_r²SCAN_eV": -4.14}], "in_r²SCAN": {"bader_charge_without_and_with_the_hole_e": [-1.37, -0.88], "species'_gain_of_bader_electrons_with_the_hole": 0.53, "correction_for_the_hole's_images_already_included_eV": 0.0}}, {"line": "O 1s", "atom": "O2", "which_is": "O, bonded to 2 Si and Ni of the surface", "atoms_like_it_with_itself": 1, "bond_lengths_ang": {"surface Si": [1.71, 1.74], "surface Ni": [2.15]}, "height_over_the_clean_face's_outermost_heavy_atom_ang": 1.0, "binding_energy_eV": {"r²SCAN": 531.07, "RPBE": 531.02, "PBEsol": 531.2}, "shifts": [{"from": "free O3's O bonded to O", "eV": {"r²SCAN": -5.96, "RPBE": -6.02, "PBEsol": -5.84}, "initial-state_part_in_r²SCAN_eV": -1.93, "final-state_part_in_r²SCAN_eV": -4.03}], "in_r²SCAN": {"bader_charge_without_and_with_the_hole_e": [-1.57, -0.98], "species'_gain_of_bader_electrons_with_the_hole": 0.45, "correction_for_the_hole's_images_already_included_eV": 0.0}}, {"line": "O 1s", "atom": "O3", "which_is": "O, bonded to 2 Si of the surface", "atoms_like_it_with_itself": 1, "bond_lengths_ang": {"surface Si": [1.69, 1.7]}, "height_over_the_clean_face's_outermost_heavy_atom_ang": 1.2, "binding_energy_eV": {"r²SCAN": 530.44, "RPBE": 530.42, "PBEsol": 530.58}, "shifts": [{"from": "free O3's O bonded to O", "eV": {"r²SCAN": -6.59, "RPBE": -6.62, "PBEsol": -6.47}, "initial-state_part_in_r²SCAN_eV": -2.7, "final-state_part_in_r²SCAN_eV": -3.89}], "in_r²SCAN": {"bader_charge_without_and_with_the_hole_e": [-1.59, -0.98], "species'_gain_of_bader_electrons_with_the_hole": 0.41, "correction_for_the_hole's_images_already_included_eV": 0.0}}, {"line": "Si 2p3/2", "atom": "Si4", "which_is": "surface Si bonded to 2 Ni and Si, and to 2 O of the species", "atoms_like_it_with_itself": 1, "bond_lengths_ang": {"Ni": [2.4, 2.42], "Si": [2.5], "species O": [1.63, 1.71]}, "height_over_the_clean_face's_outermost_heavy_atom_ang": 0.3, "binding_energy_eV": {"r²SCAN": 100.69, "RPBE": 100.69, "PBEsol": 100.74}, "shifts": [{"from": "the substrate's own line", "eV": {"r²SCAN": 1.13, "RPBE": 1.01, "PBEsol": 0.98}, "initial-state_part_in_r²SCAN_eV": 0.78, "final-state_part_in_r²SCAN_eV": 0.35}], "in_r²SCAN": {"bader_charge_without_and_with_the_hole_e": [1.78, 1.26], "correction_for_the_hole's_images_already_included_eV": 0.0}}, {"line": "Ni 2p3/2", "atom": "Ni5", "which_is": "surface Ni bonded to 4 Si, and to O of the species", "atoms_like_it_with_itself": 1, "bond_lengths_ang": {"Si": [2.2, 2.28, 2.31, 2.48], "species O": [2.15]}, "height_over_the_clean_face's_outermost_heavy_atom_ang": 0.0, "binding_energy_eV": {"r²SCAN": 852.53, "RPBE": 852.52, "PBEsol": 852.53}, "shifts": [{"from": "the substrate's own line", "eV": {"r²SCAN": -1.21, "RPBE": -1.16, "PBEsol": -1.14}, "initial-state_part_in_r²SCAN_eV": -1.11, "final-state_part_in_r²SCAN_eV": -0.1}], "in_r²SCAN": {"bader_charge_without_and_with_the_hole_e": [-0.31, 0.08], "correction_for_the_hole's_images_already_included_eV": 0.0}}, {"line": "Si 2p3/2", "atom": "Si6", "which_is": "surface Si bonded to 3 Ni, and to 2 O of the species", "atoms_like_it_with_itself": 1, "bond_lengths_ang": {"Ni": [2.29, 2.41, 2.48], "species O": [1.69, 1.74]}, "height_over_the_clean_face's_outermost_heavy_atom_ang": 0.3, "binding_energy_eV": {"r²SCAN": 100.77, "RPBE": 100.77, "PBEsol": 100.83}, "shifts": [{"from": "the substrate's own line", "eV": {"r²SCAN": 1.2, "RPBE": 1.09, "PBEsol": 1.07}, "initial-state_part_in_r²SCAN_eV": 0.82, "final-state_part_in_r²SCAN_eV": 0.38}], "in_r²SCAN": {"bader_charge_without_and_with_the_hole_e": [1.76, 1.23], "correction_for_the_hole's_images_already_included_eV": 0.0}}, {"line": "Ni 2p3/2", "atom": "Ni7", "which_is": "surface Ni bonded to 3 Si, and to O of the species", "atoms_like_it_with_itself": 2, "bond_lengths_ang": {"Si": [2.22, 2.23, 2.26], "species O": [1.94]}, "height_over_the_clean_face's_outermost_heavy_atom_ang": 0.0, "binding_energy_eV": {"r²SCAN": 852.52, "RPBE": 852.52, "PBEsol": 852.53}, "shifts": [{"from": "the substrate's own line", "eV": {"r²SCAN": -1.22, "RPBE": -1.16, "PBEsol": -1.14}, "initial-state_part_in_r²SCAN_eV": -1.03, "final-state_part_in_r²SCAN_eV": -0.19}], "in_r²SCAN": {"bader_charge_without_and_with_the_hole_e": [-0.28, 0.09], "range_of_the_like_atoms'_initial-state_shifts_from_this_one_eV": [0.0, 0.06], "correction_for_the_hole's_images_already_included_eV": 0.0}}], "agreement_of_the_functionals": {"shifts_whose_sign_they_agree_on": 7, "shifts_whose_sign_they_disagree_on": 0, "their_mean_span": "0.14 eV, or 4% of the shifts' mean size"}, "clean_face's_top_atoms'_binding_energies_in_r²SCAN_eV": ["Si bonded to 4 Ni and Si, 0.0 Å deep: 98.99", "Ni bonded to 4 Si, 0.0 Å deep: 852.90", "Si bonded to 5 Ni, 0.0 Å deep: 99.49", "Ni bonded to 5 Si, 0.1 Å deep: 852.82", "Ni bonded to 6 Si, 1.4 Å deep: 853.49", "Si bonded to 6 Ni and Si, 1.7 Å deep: 99.35", "Ni bonded to 6 Si, 2.0 Å deep: 853.55"], "structure": {"about": "In Å, with z along the outward normal. The atoms with lines are numbered, and the rest of the species and the slab's nearest atoms follow.", "cell_ang": [[10.179, 0.0, 0.0], [0.0, 11.095, 0.0], [0.0, 0.0, 18.0]], "atoms": ["O1 0.00 0.00 0.00", "O2 1.36 -2.35 0.03", "O3 4.03 -1.72 0.27", "Si4 0.02 -1.51 -0.61", "Ni5 1.07 -4.22 -0.99", "Si6 2.93 -2.62 -0.65", "Ni7 -1.52 0.77 -0.94", "Si 5.01 -0.83 -0.81", "Ni 0.95 1.37 -1.04", "Si 1.96 -5.47 -2.57", "Si -0.61 1.95 -2.59", "Si -2.44 2.80 -0.91", "Si -3.01 0.13 -2.52", "Si 0.34 -6.38 -0.87", "Ni 3.55 -4.78 -1.11", "Si -0.51 -3.65 -2.57", "Ni -1.35 -1.43 -2.58", "Ni 3.64 -1.41 -2.61", "Ni 1.13 -2.07 -2.69", "Si -2.11 -2.79 -0.79", "Ni -1.44 -4.95 -1.03", "Si 4.61 -3.52 -2.54", "Ni -4.16 1.27 -1.01", "Ni 3.45 0.82 -1.03", "Si 1.97 0.08 -2.56", "Ni 1.05 -4.19 -4.24", "Ni -1.51 0.67 -4.25", "Ni 6.29 -2.00 -2.38", "Ni 6.20 -4.15 -1.04"]}, "run_times": ["the ground state of a slab in VASP, in PBEsol and then RPBE and then r²SCAN (83 atoms): 2,307 s on 16 vCPUs (Intel Xeon).", "a core hole of a slab in VASP, in PBEsol and then RPBE and then r²SCAN, 7 runs (83 atoms): 990 to 2,391 s each on 16 vCPUs (AMD EPYC, Intel Xeon)."]}